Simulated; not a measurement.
{"formula": "Y3BSe2", "space_group": "Fddd", "property": "electric field gradients and quadrupole couplings", "method": {"name": "r²SCAN", "program": "dft", "known_error": "In our tests on 74 crystals, 83 quadrupole couplings of various elements lay typically 10% from the measured ones, and within 25% four times in five, though small ones can be far off."}, "notes": ["The gradients are for atoms at rest. Vzz is the tensor's principal value of largest size. A coupling is the size of eQVzz/h, for the isotope's tabulated quadrupole moment Q (Stone, IAEA, INDC(NDS)-0833, 2021). A site's number counts its element's sites in the structure's order."], "caution": "Some of these results are doubtful; see the notes after them.", "structure": {"origin_choice": 2, "cell": {"a": 8.081, "b": 11.339, "c": 23.801}, "sites": [["Y", "16e", 0.3411, 0.125, 0.125], ["Y", "32h", 0.1098, 0.3593, 0.2147], ["B", "16g", 0.125, 0.125, 0.0412], ["Se", "16g", 0.125, 0.125, 0.3786], ["Se", "16g", 0.125, 0.125, 0.5453]], "relaxed_in": "r²SCAN", "starting_structure": "a calculated one from the Alexandria database"}, "values": {"sites": {"Y1": {"Vzz_1e21_V_per_m2": 4.04, "asymmetry": 0.67}, "Y2": {"Vzz_1e21_V_per_m2": 4.96, "asymmetry": 0.61}, "B": {"Vzz_1e21_V_per_m2": 0.04}, "Se1": {"Vzz_1e21_V_per_m2": -2.71, "asymmetry": 0.38}, "Se2": {"Vzz_1e21_V_per_m2": 2.41, "asymmetry": 0.5}}}, "ground_state": {"method": "r²SCAN", "program": "dft", "energy_above_hull_meV_per_atom": 15, "magnetic_order": "none"}, "notes_on_the_results": {"notes": ["By Löwdin's projections, B's p orbital along the axis of Vzz holds 0.96 electrons, and the two across it 0.95 each on average. These counts move charge from anions to cations, so they compare only between sites with like neighbours, and to about 0.03 electron. In our tests an imbalance of under 0.2 electron followed the gradient poorly.", "At Y1, Y2, Se1 and Se2, a coarser mesh of k-points may change the gradient by up to a quarter, or by 0.04 × 10²¹ V/m² where it is small.", "At B the asymmetry comes out as 0.30, with Vzz at 75° to its shortest bond (to Y), and 11B's coupling and highest NQR line as 0.039 and 0.02 MHz. Only Vzz is given as a value, and it shows only that the gradient is near zero, since in a metal so small a one may be mostly the k-mesh's noise.", "The remaining notes are on the crystal's structure and ground state.", "The ground state's bands, in r²SCAN, touch or overlap only slightly, and that functional can close a real gap."]}, "run_times": {"this_property": ["r²SCAN single point with electric field gradients, 2 runs (24 atoms): 24 s (189 k-points) and 49 s (351 k-points) on 16 vCPUs (Intel Xeon).", "r²SCAN single point (24 atoms, 189 k-points): 81 s on 16 vCPUs (Intel Xeon).", "Together these used 41 vCPU-minutes."]}}